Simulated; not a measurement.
{"formula": "Zn(OH)F", "space_group": "Pnma", "property": "large polarons", "method": {"name": "r²SCAN, by Fröhlich's model and Feynman's solution of it, from the band masses, the Born charges and the vibrations at Γ", "program": "dft", "known_error": "In our tests on six simple semiconductors and halides, the electrons' coupling lay within 20% of the value that follows from measurements in five (listed by Devreese, arXiv:cond-mat/0004497) and was half of it in CuCl (whose measured phonon we took from memory), and holes, edges of d or f bands and compounds of Pb, Bi or Po weren't tested."}, "notes": ["Masses are in electron masses, at the polar phonons' energy from each band edge, and α is the Fröhlich coupling. The model leaves out short-range forces, which can trap a carrier whatever its α.", "The remaining notes are on the crystal's structure and ground state.", "A real form can lie above another if it is made at high pressure or temperature. DFT can also misrank two forms, as r²SCAN puts rutile above anatase, and hcp Co above bcc.", "The gap in r²SCAN is typically 20 to 30% too narrow, by our tests."], "caution": "Some of these results are doubtful; see the notes after them.", "structure": {"cell": {"a": 10.312, "b": 3.127, "c": 4.63}, "sites": [["Zn", "4c", 0.1286, 0.25, 0.0153], ["O", "4c", 0.4462, 0.25, 0.29], ["H", "4c", 0.4213, 0.25, 0.0884], ["F", "4c", 0.3007, 0.25, 0.7811]], "relaxed_in": "r²SCAN", "starting_structure": "a measured one from the Crystallography Open Database"}, "values": {"electron_frohlich_coupling": 2.43, "electron_polaron_binding_meV": 140, "electron_polaron_mass_m_e": 0.66, "hole_frohlich_coupling": 6.0, "hole_polaron_binding_meV": null, "hole_polaron_mass_m_e": null, "mean_longitudinal_polar_phonon_meV": 56}, "ground_state": {"method": "r²SCAN", "program": "dft", "energy_above_hull_meV_per_atom": 25, "magnetic_order": "none"}, "notes_on_the_results": {"notes": ["ε∞ is 2.74 and ε₀ is 7.88, and 1/ε∞ − 1/ε₀, as a mean over directions, is 0.237. The longitudinal polar modes that screen most lie between 30 and 98 meV. One mean stands for them only roughly.", "Electrons, at Γ: the conductivity mass is 0.41, and α uses ⟨√m⟩² = 0.41. Summed over the polar modes, α is 2.43, and with a mean phonon of 56 meV the length √(ħ/2mω) is 12.9 Å. The polaron is bound by 140 meV, and its mass is 0.66.", "Holes, at Γ: the conductivity mass is 1.8, and α uses ⟨√m⟩² = 2.5. Summed over the polar modes, α is 6.00, and with a mean phonon of 56 meV the length √(ħ/2mω) is 5.2 Å. The polaron is bound by 374 meV, and its mass is 86. With the band's anisotropy, the coupling is taken to add to the polaron's mass as α = 8.62 would in a round band. By direction and band, the masses run from about 0.69 to 8.0 or more, so one mass stands for them only roughly. The polaron's binding and mass count as no value, since so strongly coupled a carrier may well trap itself and hop, which a large polaron's model doesn't describe.", "The remaining notes are on the crystal's structure and ground state.", "The crystal lies 25 meV per atom above another structure of this formula, one built by analogy with a form of CdOHF, in space group P2_12_12_1."]}, "run_times": {"this_property": ["r²SCAN DFPT Γ-point phonons, permittivity and Born charges with their ground state (16 atoms, 64 k-points, further k-points of its own for the field's response): 32 s on 16 vCPUs (Intel Xeon).", "r²SCAN single point with band energies (16 atoms, 64 k-points, bands at 56 k-points): 17 s on 4 vCPUs (Intel Xeon).", "Together these used 9.7 vCPU-minutes."]}}